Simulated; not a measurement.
{"formula": "Tl3I2Cl", "space_group": "C2/c", "property": "orbital make-up of the electronic states", "method": {"name": "r²SCAN+rVV10, with Löwdin's projections of the states", "program": "our DFT code", "known_error": "In our tests on 61 crystals, our DFT code and VASP agreed within 0.05 eV on a centre and 1 point on a share nine times in ten, but another choice of orbitals often changes a share by 10 to 60% of itself, and typically moves a centre by 0.1 eV, or by 0.3 for an early metal's d and 0.7 for a metal's p."}, "notes": ["Our DFT code projects the states on free atoms' orbitals, made orthogonal by Löwdin's method, and our own script averages over energy, so counts and shares are approximate.", "A shell's centre is the mean energy of the middle 80% of its filled states, over all its element's atoms, and its marks are the means around their 10% and 90% points. Its count includes its share of the bonds, so a formally empty shell has one too.", "Energies are from the valence-band top, and states are counted down to −17 eV. A shell may have gaps between its marks, so its centre is a mean and needn't be a level. Weight in a distant band can pull a mark far out, and the centre too.", "The shares of the highest filled and the lowest empty state are means over any states that are degenerate with them. Those within 0.3 eV can differ, since a flatter band nearby can outweigh that state.", "The rest of the states lies in shells that aren't named, such as most elements' outer s, or in no orbital, as between the atoms.", "These states are calculated without spin–orbit coupling, which would split I 5p and Tl 6p.", "The remaining notes are on the crystal's structure and ground state.", "Without spin–orbit coupling, the gap in r²SCAN+rVV10 of a halide of Tl or Pb is typically about 10% too narrow.", "With spin–orbit coupling a gap in r²SCAN+rVV10 is usually too narrow, so it needn't be nearer the real one than the gap without."], "structure": {"cell": {"a": 14.829, "b": 6.805, "c": 9.627, "beta": 108.85}, "sites": [["Tl", "4e", 0, -0.0233, 0.25], ["Tl", "8f", 0.1441, 0.495, 0.5725], ["I", "8f", 0.1779, 0.0058, 0.0887], ["Cl", "4e", 0, 0.4269, 0.25]], "relaxed_in": "r²SCAN+rVV10", "starting_structure": "a calculated one from the Alexandria database"}, "values": {"filled_shells": {"Tl 6s": {"electrons_per_atom": 1.9, "centre_eV": -4.05, "lower_mark_eV": -5.3, "upper_mark_eV": -0.6}, "Tl 6p": {"electrons_per_atom": 0.9, "centre_eV": null, "lower_mark_eV": null, "upper_mark_eV": -1.1}, "I 5p": {"electrons_per_atom": 5.2, "centre_eV": -1.58, "lower_mark_eV": -3.6, "upper_mark_eV": -0.5}, "Cl 3p": {"electrons_per_atom": 5.4, "centre_eV": -2.39, "lower_mark_eV": -4.1, "upper_mark_eV": -1.2}}, "shares_within_0.3_eV_of_the_valence_band_top_percent": {"I 5p": 53, "Tl 6s": 30, "Cl 3p": 13, "Tl 6p": 3, "the rest": 1}, "shares_within_0.3_eV_of_the_conduction_band_bottom_percent": {"Tl 6p": 81, "Tl 6s": 2, "I 5p": 2, "Cl 3p": 1, "the rest": 14}, "shares_of_the_highest_filled_state_percent": {"I 5p": 52, "Tl 6s": 35, "Cl 3p": 11, "Tl 6p": 1, "the rest": 1}, "shares_of_the_lowest_empty_state_percent": {"Tl 6p": 83, "Tl 6s": 1, "the rest": 15}}, "ground_state": {"method": "r²SCAN+rVV10", "program": "our DFT code", "energy_above_hull_meV_per_atom": 40, "magnetic_order": "none"}, "notes_on_the_results": {"notes": ["Part of Tl 6p lies far down, among the s bands, which pull its lower mark down to −12.6 eV, and can pull its centre too, which comes out at −3.73 eV, so neither is given as a value."]}, "run_times": {"this_property": ["Our DFT code, r²SCAN+rVV10 single point with density of states (12 atoms, 48 k-points, 486-point k-mesh for the density of states): 88 s on 16 vCPUs (Intel Xeon)."]}}